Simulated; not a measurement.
{"title": "On HfF₄(100), one Hf atom takes 3 CH₃COO in exchange for the surface's halide", "sort": "ligand exchange", "process": "A model of a step in thermal atomic layer etching. Materials and reagents are varied systematically, so this pair needn't be a known or workable etch.", "surface": "HfF₄(100). The reacting atom is one of the top Hf atoms, chosen for its low coordination. It starts with 6 F as neighbours, of which 1 F is terminal.", "notation": "Each energy is that of its equation's right side less the left, so it's negative where energy is released. What isn't in square brackets is a gas.", "series": [{"series": "On fluorides and fluorinated surfaces, a metal atom takes 3 CH₃COO in exchange for the surface's halide", "what_changes": "the surface", "here": "HfF₄(100)"}, {"series": "On HfF₄(100), one Hf atom takes 3 of an anionic ligand in exchange for the surface's halide", "what_changes": "the ligand", "here": "CH₃COO"}, {"series": "On HfF₄(100), one Hf atom takes one CH₃COO after another", "what_changes": "their number", "here": 3}], "method": {"slab": "The slab was cut from the crystal, at r²SCAN+rVV10's lattice, as a stoichiometric and nonpolar one whose ending the learned potential PET-MAD chose. Both its sides were relaxed in r²SCAN+rVV10 before its lowest atoms were held. For this record DFT relaxed all but the 54 held atoms of the slab's 160 (Hf₃₂F₁₂₈), in a periodic cell of 12.51 by 12.51 Å at 104° (1.52 nm²) that is 32.5 Å high.", "dft": "Plane-wave PAW DFT in our DFT code, with a cutoff of 570 eV (around which the plane waves fade out), the Γ point alone, Gaussian smearing of 0.02 eV and a dipole correction. Each gas is one molecule in a box, at the same cutoff. Structures were converged on r²SCAN+rVV10's own forces, to 0.03 eV/Å unless a doubt says otherwise, by our optimiser, in which a learned potential only chooses the next point. Each energy is then a single point with a search for lower electronic states, magnetic ones included. The values in HSE06-D3(BJ), rev-vdW-DF2, RPBE and ωB97M-V are such single points on r²SCAN+rVV10's structures, and not those methods' own minima or saddles. RPBE has no dispersion term, so can put a state that dispersion binds, as it does a large adsorbed molecule, far too high.", "search": "Each changed surface was searched with the potential PET-MAD-S 1.6, learned from r²SCAN without spin, with D3(BJ) added, in 432 to 480 relaxations from random starts, short hot dynamics, ligands placed anew and hops of anions. Only forms in which every ligand is whole and bonded to the reacting atom, and no other metal atom has moved by over 1.6 Å, were counted. Those counts include a deeper search, from new starts and with more moves of anions, for the surface with 2 CH₃COO on its Hf atom and 2 F fewer, the surface with 3 CH₃COO on its Hf atom and 3 F fewer and the surface without its Hf atom and 4 F. The vacancy was also searched without the limit on moves, which gained 0.1 eV at most. Molecules' shapes and spins were searched with the learned potential OrbMol-v2. DFT relaxed the lowest one or few of each, and its own lowest is given. A lower form may exist.", "crystal": "The bulk crystal is HfF₄ in the space group C2/c, relaxed in r²SCAN+rVV10, with a 3×3×4 mesh of k-points."}, "known_errors": ["This sort missed our check against the temperatures at which chlorosilanes and TiCl₄ begin to etch fluoride powders, which tests only an order. Over 17 cases, the energy of an atom's whole removal from one flat face in r²SCAN+rVV10 put 28 of 38 like pairs (74%) in the measured order, where the mark was 75% and chance gives 50%. Those cases rest on seven slabs, and no other ligand or sort of surface was tested.", "A search with twice the effort and another seed led DFT to a form of one of the changed surfaces over 0.1 eV lower in 11 of 46 repeated cases (by up to 1.33 eV). Those repeats were made without any deeper search. On halides, slabs with 1.5 to 2.1 times the atoms changed 12 cases' energies by 0.076 eV on average (2.1% of their mean size), and by at most 0.22. VASP, on the same structures and where it found the same total moments, changed 26 cases' energies by 0.035 eV on average (1.3% of their mean size), and by at most 0.18. A finer k-mesh changed 24 cases' energies by 0.007 eV on average (0.2% of their mean size), and by at most 0.08.", "With two or more ligands on the atom, one search alone can miss a far lower form. ", "Molecules and crystals passed our check of the changes between like cases, against measured or tabulated enthalpies, which include the vibrations that these energies lack. r²SCAN+rVV10's mean errors, with their shares of the enthalpies' mean size, were 0.17 eV (5%) for 19 sublimations of halides, 0.10 eV (9%) for 13 gaseous dimers and adducts, 0.31 eV (33%) for 9 gas reactions that each exchange two to four F for Cl (half of it from InF₃ alone) and 0.33 eV (35%) for 4 reactions that form gaseous acetylacetonates. In the first two groups its values mostly lie above the enthalpies. On r²SCAN+rVV10's structures the four shares were 4, 8, 50 and 52% in HSE06-D3(BJ); 11, 10, 39 and 46% in rev-vdW-DF2; 43, 42, 41 and 53% in RPBE; 4, 5, 35 and 24% in ωB97M-V.", "Energies are electronic ones, extrapolated to no smearing, with no zero-point, thermal or entropy terms and no spin–orbit coupling. They hold for this slab and coverage, and the slab's size wasn't varied for this case.", "These are differences between minima. No barrier was calculated, nor any decomposition of the ligands, and each gas is the one written molecule, though some would condense or form larger ones."], "values": [{"quantity": "energy to take up the last ligand from its acid", "definition": "[the surface with 2 CH₃COO on its Hf atom and 2 F fewer] + CH₃COOH → [the surface with 3 CH₃COO on its Hf atom and 3 F fewer] + HF", "eV": {"r²SCAN+rVV10": -0.4, "HSE06-D3(BJ)": -0.36, "rev-vdW-DF2": -0.28, "RPBE": 0.37, "ωB97M-V": -0.49}, "agreement": "The 4 methods with dispersion agree on the sign, and span 0.21 eV, or 52% of r²SCAN+rVV10's value. RPBE, without dispersion, has the opposite sign to r²SCAN+rVV10."}, {"quantity": "energy for the atom to leave with its ligands", "definition": "[the surface with 3 CH₃COO on its Hf atom and 3 F fewer] → [the surface without its Hf atom and 4 F] + HfF(CH₃COO)₃", "eV": {"r²SCAN+rVV10": 5.48, "HSE06-D3(BJ)": 5.04, "rev-vdW-DF2": 4.23, "RPBE": 0.82, "ωB97M-V": 5.65}, "agreement": "The 4 methods with dispersion agree on the sign, and span 1.42 eV, or 26% of r²SCAN+rVV10's value. RPBE, without dispersion, has the same sign as r²SCAN+rVV10."}, {"quantity": "energy for the atom to leave as its plain halide", "definition": "[the starting surface] → [the surface without its Hf atom and 4 F] + HfF₄", "eV": {"r²SCAN+rVV10": 3.65, "HSE06-D3(BJ)": 3.23, "rev-vdW-DF2": 2.69, "RPBE": 0.81, "ωB97M-V": 3.69}, "agreement": "The 4 methods with dispersion agree on the sign, and span 1.00 eV, or 27% of r²SCAN+rVV10's value. RPBE, without dispersion, has the same sign as r²SCAN+rVV10."}, {"quantity": "energy of the whole removal from this site", "definition": "[the starting surface] + 3 CH₃COOH → [the surface without its Hf atom and 4 F] + HfF(CH₃COO)₃ + 3 HF", "eV": {"r²SCAN+rVV10": 3.74, "HSE06-D3(BJ)": 3.4, "rev-vdW-DF2": 3.02, "RPBE": 1.74, "ωB97M-V": 3.7}, "agreement": "The 4 methods with dispersion agree on the sign, and span 0.72 eV, or 19% of r²SCAN+rVV10's value. RPBE, without dispersion, has the same sign as r²SCAN+rVV10."}, {"quantity": "energy of the whole removal from the bulk crystal", "definition": "[one Hf atom's share of the bulk crystal] + 3 CH₃COOH → HfF(CH₃COO)₃ + 3 HF", "eV": {"r²SCAN+rVV10": 2.82, "HSE06-D3(BJ)": 2.55, "rev-vdW-DF2": 2.3, "RPBE": 1.42, "ωB97M-V": 2.78}, "agreement": "The 4 methods with dispersion agree on the sign, and span 0.52 eV, or 18% of r²SCAN+rVV10's value. RPBE, without dispersion, has the same sign as r²SCAN+rVV10."}], "states": {"about": "All of these are r²SCAN+rVV10's, unless a key names another method. An atom's number is its place in the cell, and a bonded neighbour is any atom within about 1.3 times the sum of the covalent radii. A slab's gap and edges are those of the whole thin slab at its k-points, surface states and underside included, so they aren't the material's own. Where a molecule has no bound empty level, its LUMO is a state of its box. The dipole is the whole cell's, and is positive where its positive end is on top. Numbers differ from state to state. Positions are those of the reacting atom, its ligands and their bonded neighbours, or of the atoms around a vacancy, with the vacuum along +z.", "each": [{"state": "the starting surface", "formula": "Hf₃₂F₁₂₈", "bonded_neighbours_Å": {"Hf30": "F148 1.87, F128 2.01, F134 2.02, F117 2.02, F139 2.04, F109 2.11"}, "bonds_that_tie_it_to_the_surface_Å": {"Hf30": [2.01, 2.02, 2.02, 2.04, 2.11]}, "bader_charges_e": {"Hf30": 2.91}, "gap_eV": {"r²SCAN+rVV10": 6.05, "HSE06-D3(BJ)": 7.61}, "band_edges_from_the_vacuum_eV": {"r²SCAN+rVV10": {"highest_filled": -10.83, "lowest_empty": -4.78}, "HSE06-D3(BJ)": {"highest_filled": -11.99, "lowest_empty": -4.38}}, "dipole_e_Å": 0.0, "positions_Å": "Hf30 4.20 6.51 17.83; F109 5.38 6.00 16.17; F117 4.10 4.52 18.15; F128 5.95 7.34 18.35; F134 3.69 8.34 17.14; F139 2.76 6.08 16.46; F148 3.32 6.80 19.46"}, {"state": "the surface with 2 CH₃COO on its Hf atom and 2 F fewer", "formula": "Hf₃₂C₄H₆O₄F₁₂₆", "other_starts_relaxed_by_dft_lie_higher_by_eV": [0.15, 0.34, 0.38], "bonded_neighbours_Å": {"Hf30": "F109 2.03, F133 2.05, F117 2.07, F128 2.08, F138 2.09, O169 2.05, O159 2.08"}, "bonds_that_tie_it_to_the_surface_Å": {"Hf30": [2.03, 2.05, 2.07, 2.08, 2.09]}, "ligands'_bonds_to_metal_atoms_Å": ["CH₃COO: O159–Hf30 2.08, O162–Hf21 2.14", "CH₃COO: O166–Hf24 2.15, O169–Hf30 2.05"], "rise_from_its_starting_place_Å": -0.05, "bader_charges_e": {"Hf30": 2.92, "O159": -1.27, "O162": -1.27, "O166": -1.28, "O169": -1.26, "sum over the ligands": -1.27}, "gap_eV": {"r²SCAN+rVV10": 5.06, "HSE06-D3(BJ)": 6.46}, "dipole_e_Å": 0.9}, {"state": "the surface with 3 CH₃COO on its Hf atom and 3 F fewer", "formula": "Hf₃₂C₆H₉O₆F₁₂₅", "other_starts_relaxed_by_dft_lie_higher_by_eV": [0.33, 0.49], "bonded_neighbours_Å": {"Hf30": "F132 2.07, F116 2.11, F127 2.12, F109 2.13, F137 2.14, O158 2.09, O168 2.11, O175 2.18"}, "bonds_that_tie_it_to_the_surface_Å": {"Hf30": [2.07, 2.11, 2.12, 2.13, 2.14]}, "ligands'_bonds_to_metal_atoms_Å": ["CH₃COO: O158–Hf30 2.09, O161–Hf21 2.11", "CH₃COO: O165–Hf24 2.12, O168–Hf30 2.11", "CH₃COO: O172–Hf29 2.03, O175–Hf30 2.18"], "rise_from_its_starting_place_Å": 0.07, "bader_charges_e": {"Hf30": 2.93, "O158": -1.27, "O161": -1.27, "O165": -1.28, "O168": -1.27, "O172": -1.27, "O175": -1.25, "sum over the ligands": -1.93}, "gap_eV": {"r²SCAN+rVV10": 4.8, "HSE06-D3(BJ)": 6.21}, "band_edges_from_the_vacuum_eV": {"r²SCAN+rVV10": {"highest_filled": -8.01, "lowest_empty": -3.21}, "HSE06-D3(BJ)": {"highest_filled": -8.97, "lowest_empty": -2.76}}, "dipole_e_Å": 1.34, "positions_Å": "Hf21 7.58 8.66 17.82; Hf24 2.95 2.75 17.84; Hf29 2.64 10.13 16.93; Hf30 4.22 6.58 17.90; F109 5.49 5.98 16.31; F116 4.10 4.48 18.01; F127 5.65 8.11 17.54; F132 3.31 8.19 16.98; F137 2.93 5.95 16.31; O158 5.80 5.96 19.13; C159 7.04 6.00 19.37; C160 7.60 5.09 20.41; O161 7.83 6.79 18.78; H162 6.91 4.27 20.61; H163 8.57 4.71 20.09; H164 7.75 5.67 21.32; O165 1.71 4.14 18.84; C166 1.66 5.31 19.32; C167 0.63 5.59 20.36; O168 2.42 6.26 18.95; H169 0.64 6.63 20.66; H170 -0.35 5.31 19.98; H171 0.84 4.94 21.21; O172 3.19 9.95 18.88; C173 3.76 9.19 19.75; C174 4.04 9.82 21.08; O175 4.10 8.01 19.54; H176 3.15 10.35 21.43; H177 4.83 10.56 20.93; H178 4.37 9.07 21.79"}, {"state": "CH₃COOH", "formula": "C₂H₄O₂", "bonded_neighbours_Å": {"H1": "O2 0.97"}, "bader_charges_e": {"H1": 0.59, "O5": -1.23}}, {"state": "HF", "formula": "HF", "bonded_neighbours_Å": {"H1": "F2 0.92"}, "bader_charges_e": {"H1": 0.72, "F2": -0.72}}, {"state": "the surface without its Hf atom and 4 F", "formula": "Hf₃₁F₁₂₄", "other_starts_relaxed_by_dft_lie_higher_by_eV": [0.05, 0.13, 0.31], "bonded_neighbours_Å": {"F136": "Hf30 1.91", "F115": "Hf24 1.88", "Hf21": "F126 1.88, F138 1.89, F108 2.01, F109 2.11, F125 2.13, F112 2.14", "Hf24": "F115 1.88, F140 1.89, F141 2.03, F116 2.07, F121 2.11, F130 2.13", "Hf29": "F143 1.86, F129 2.03, F123 2.05, F128 2.06, F127 2.06, F137 2.08", "Hf22": "F52 2.02, F50 2.03, F112 2.04, F53 2.04, F45 2.08, F118 2.08, F111 2.09", "F126": "Hf21 1.88", "Hf25": "F139 1.88, F131 1.91, F122 2.13, F141 2.14, F117 2.15, F114 2.16, F108 2.20"}, "gap_eV": {"r²SCAN+rVV10": 5.8, "HSE06-D3(BJ)": 7.39}, "dipole_e_Å": -0.1, "positions_Å": "Hf21 -1.84 -3.47 17.81; Hf22 -2.16 -6.42 15.01; Hf24 2.93 2.53 17.92; Hf25 -0.41 0.39 17.89; Hf29 2.57 10.26 16.90; F115 2.97 4.06 19.01; F126 -1.27 -4.56 19.22; F136 2.88 6.15 16.21"}, {"state": "HfF(CH₃COO)₃", "formula": "HfC₆H₉O₆F", "other_starts_relaxed_by_dft_lie_higher_by_eV": [0.1], "bonded_neighbours_Å": {"Hf1": "F2 1.90, O13 2.15, O17 2.16, O6 2.17, O3 2.21, O20 2.22, O10 2.22, C4 2.55, C11 2.56, C18 2.56"}, "bader_charges_e": {"Hf1": 2.76, "F2": -0.7, "O3": -1.26, "O6": -1.24, "O10": -1.25, "O13": -1.24, "O17": -1.24, "O20": -1.25}, "homo_lumo_gap_eV": {"r²SCAN+rVV10": 5.77, "HSE06-D3(BJ)": 7.16}, "positions_Å": "Hf1 10.07 8.25 10.30; F2 9.89 6.43 10.79; O3 9.54 10.24 9.48; C4 8.38 9.79 9.17; C5 7.37 10.66 8.51; O6 8.11 8.58 9.44; H7 6.49 10.72 9.16; H8 7.76 11.65 8.32; H9 7.04 10.19 7.59; O10 8.96 8.96 12.08; C11 10.05 9.26 12.65; C12 10.10 9.81 14.03; O13 11.13 9.06 11.99; H14 9.10 10.09 14.37; H15 10.77 10.66 14.06; H16 10.51 9.05 14.69; O17 12.09 8.30 9.54; C18 11.72 7.93 8.37; C19 12.72 7.70 7.29; O20 10.48 7.75 8.18; H21 13.49 8.47 7.34; H22 13.19 6.74 7.47; H23 12.24 7.69 6.32"}, {"state": "HfF₄", "formula": "HfF₄", "bonded_neighbours_Å": {"Hf1": "F5 1.89, F2 1.89, F4 1.89, F3 1.89"}, "bader_charges_e": {"Hf1": 2.78, "F5": -0.69}}]}, "run_times": ["r²SCAN+rVV10 relaxation in our DFT code, with the learned potential PET-MAD choosing the steps, 16 runs (155 to 178 atoms): 59 to 453 s each on 16 vCPUs (AMD EPYC, Intel Xeon).", "r²SCAN+rVV10 single point in our DFT code, with a search for lower electronic states, 16 runs (155 to 178 atoms): 144 to 654 s each on 16 vCPUs (AMD EPYC, Intel Xeon, Intel Xeon Platinum 8488C).", "search for low forms with the learned potential PET-MAD and D3(BJ), 7 runs (155 to 178 atoms): 1,675 to 5,680 s each on 16 vCPUs (AMD EPYC, Intel Xeon).", "search for low forms with the learned potential PET-MAD and D3(BJ), 3 runs (155 to 160 atoms): 2,916 to 3,122 s each on 32 vCPUs (AMD EPYC).", "rev-vdW-DF2 single point in our DFT code, with a search for lower electronic states, 5 runs (155 to 178 atoms): 68 to 214 s each on 16 vCPUs (AMD EPYC, AMD EPYC 9755, Intel Xeon).", "RPBE single point in our DFT code, with a search for lower electronic states, 5 runs (155 to 178 atoms): 55 to 161 s each on 16 vCPUs (AMD EPYC, AMD EPYC 9755, Intel Xeon).", "HSE06-D3(BJ) single point in our DFT code, with a search for lower electronic states, 2 runs (155 to 160 atoms): 26 to 29 s each on one H200.", "ωB97M-V single point in our DFT code, with a search for lower electronic states, 2 runs (155 to 160 atoms): 72 to 75 s each on one H200.", "HSE06-D3(BJ) single point in our DFT code, with a search for lower electronic states, 3 runs (155 to 178 atoms): 26 to 31 s each on one H100.", "ωB97M-V single point in our DFT code, with a search for lower electronic states, 3 runs (155 to 178 atoms): 77 to 124 s each on one H100.", "search for a molecule's low forms with the learned potential OrbMol-v2, 4 runs (2 to 23 atoms): 14 to 80 s each on 8 vCPUs (AMD EPYC, Intel Xeon).", "r²SCAN+rVV10 relaxation of a molecule in our DFT code, with the learned potential OrbMol-v2 choosing the steps, 5 runs (2 to 23 atoms): 12 to 135 s each on 16 vCPUs (AMD EPYC, Intel Xeon).", "r²SCAN+rVV10 single point of a molecule in our DFT code, with a search for lower electronic states, 3 runs (2 to 8 atoms): 32 to 57 s each on 8 vCPUs (AMD EPYC).", "rev-vdW-DF2 single point of a molecule in our DFT code, with a search for lower electronic states, 3 runs (2 to 8 atoms): 18 to 25 s each on 8 vCPUs (AMD EPYC).", "RPBE single point of a molecule in our DFT code, with a search for lower electronic states, 3 runs (2 to 8 atoms): 9 to 12 s each on 8 vCPUs (AMD EPYC).", "HSE06-D3(BJ) single point of a molecule in our DFT code, with a search for lower electronic states, 2 runs (2 to 8 atoms): 19 to 28 s each on 8 vCPUs (AMD EPYC).", "ωB97M-V single point of a molecule in our DFT code, with a search for lower electronic states, 2 runs (2 to 8 atoms): 66 to 117 s each on 8 vCPUs (AMD EPYC).", "r²SCAN+rVV10 single point of a molecule in our DFT code, with a search for lower electronic states, 2 runs (23 atoms): 83 to 176 s each on 16 vCPUs (AMD EPYC, Intel Xeon).", "rev-vdW-DF2 single point of a molecule in our DFT code, with a search for lower electronic states (23 atoms): 66 s on 16 vCPUs (AMD EPYC).", "RPBE single point of a molecule in our DFT code, with a search for lower electronic states (23 atoms): 75 s on 16 vCPUs (Intel Xeon).", "HSE06-D3(BJ) single point of a molecule in our DFT code, with a search for lower electronic states (23 atoms): 275 s on 16 vCPUs (Intel Xeon).", "a run of our DFT code that needed more memory (23 atoms): 1,408 s on 16 vCPUs (Intel Xeon).", "ωB97M-V single point of a molecule in our DFT code, with a search for lower electronic states, 2 runs (5 to 23 atoms): 17 to 45 s each on one H100.", "HSE06-D3(BJ) single point of a molecule in our DFT code, with a search for lower electronic states (5 atoms): 11 s on one H200.", "r²SCAN+rVV10 single point of the bulk crystal in our DFT code, with a search for lower electronic states (30 atoms): 32 s on 16 vCPUs (AMD EPYC).", "rev-vdW-DF2 single point of the bulk crystal in our DFT code, with a search for lower electronic states (30 atoms): 13 s on 16 vCPUs (AMD EPYC).", "RPBE single point of the bulk crystal in our DFT code, with a search for lower electronic states (30 atoms): 12 s on 16 vCPUs (AMD EPYC).", "HSE06-D3(BJ) single point of the bulk crystal in our DFT code, with a search for lower electronic states (30 atoms): 26 s on one H200.", "ωB97M-V single point of the bulk crystal in our DFT code, with a search for lower electronic states (30 atoms): 43 s on one H200."]}